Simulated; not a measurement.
{"formula": "Sn3TeSe3", "space_group": "P2_1/m", "property": "band gap", "method": {"name": "HSE06, without phonons or spin–orbit coupling, but for the values that name the coupling", "program": "dft", "known_error": "In our tests HSE06 closed several narrow gaps, of up to 0.3 eV, and an optical one of 0.75 eV. A zero can also be false where the real crystal has a lower symmetry."}, "notes": ["The calculation keeps the crystal's symmetry, so it could miss a gap that needs orbitals or charges to order, or atoms to pair."], "values": {"band_gap_eV": 0.0, "band_gap_with_spin_orbit_eV": 0.0}, "structure": {"cell": {"a": 8.839, "b": 4.035, "c": 11.575, "beta": 91.52}, "sites": [["Sn", "2e", 0.1183, 0.25, 0.1473], ["Sn", "2e", 0.6355, 0.25, 0.6166], ["Sn", "2e", 0.6616, 0.25, 0.1449], ["Te", "2e", 0.6238, 0.25, 0.8744], ["Se", "2e", 0.1241, 0.25, 0.8574], ["Se", "2e", 0.1546, 0.25, 0.3861], ["Se", "2e", 0.5966, 0.25, 0.3827]], "relaxed_in": "r²SCAN+rVV10", "starting_structure": "a calculated one from the Alexandria database"}, "ground_state": {"method": "r²SCAN+rVV10", "program": "dft", "energy_above_hull_meV_per_atom": 78, "band_gap_eV": 0.0, "band_gap_with_spin_orbit_eV": 0.0, "magnetic_order": "none"}, "notes_on_the_results": {"notes": ["When HSE06 is made self-consistent with spin–orbit coupling, there is still no gap."]}, "run_times": {"this_property": ["HSE06 single point with band energies (14 atoms, 48 k-points, bands at 9 k-points): 34 s on 32 vCPUs (AMD EPYC).", "r²SCAN+SOC single point with band energies (14 atoms, 72 k-points, with a search for the band edges over many further k-points): 2.0 min on 16 vCPUs (Intel Xeon).", "HSE06+SOC single point with band energies (14 atoms, 48 k-points, bands at 5 k-points): 15 min on 16 vCPUs (Intel Xeon).", "r²SCAN single point (14 atoms, 24 k-points): 18 s on 4 vCPUs (Intel Xeon).", "r²SCAN single point (14 atoms, 216 k-points): 11 s on 16 vCPUs (AMD EPYC).", "r²SCAN single point with band energies (14 atoms, 120 k-points, bands at 168 k-points): 14 s on 16 vCPUs (AMD EPYC).", "Together these used 4.9 vCPU-hours."]}}